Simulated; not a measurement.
{"formula": "La2YIn3", "space_group": "P4/mmm", "property": "orbital make-up of the electronic states", "method": {"name": "r²SCAN, with Löwdin's projections of the states", "program": "our DFT code", "known_error": "In our tests on 61 crystals, our DFT code and VASP agreed within 0.05 eV on a centre and 1 point on a share nine times in ten, but another choice of orbitals often changes a share by 10 to 60% of itself, and typically moves a centre by 0.1 eV, or by 0.3 for an early metal's d and 0.7 for a metal's p."}, "notes": ["Our DFT code projects the states on free atoms' orbitals, made orthogonal by Löwdin's method, and our own script averages over energy, so counts and shares are approximate.", "A shell's centre is the mean energy of the middle 80% of its filled states, over all its element's atoms, and its marks are the means around their 10% and 90% points. Its count includes its share of the bonds, so a formally empty shell has one too.", "Energies are from the Fermi level, and states are counted down to −12 eV, or −17 for La 5d, Y 4d, In 5s and In 5p. A shell may have gaps between its marks, so its centre is a mean and needn't be a level. Weight in a distant band can pull a mark far out, and the centre too.", "Densities of states are of both spins, and are converged to about 5%, except beside narrow peaks and in dips. Those at the Fermi level are averaged over about 0.1 eV, so beside a steep edge they take in its tail.", "The rest of the states lies in shells that aren't named, such as most elements' outer s, or in no orbital, as between the atoms. Most metals' empty p shells aren't projected on, so their neighbours' counts and shares take in part of that weight.", "The d shells of La and Y are wide enough to take in part of the neighbours' states, so their weight in the filled states and at the Fermi level can be too high.", "The f shell of La is empty in the free atom, so its count is mixed in from other states, and its weight in the filled states and at the Fermi level depends much on the projection.", "These states are calculated without spin–orbit coupling, which would split In 5p."], "structure": {"cell": {"a": 3.871, "c": 11.782}, "sites": [["La", "2g", 0, 0, 0.326], ["Y", "1a", 0, 0, 0], ["In", "1d", 0.5, 0.5, 0.5], ["In", "2h", 0.5, 0.5, 0.1484]], "relaxed_in": "r²SCAN", "starting_structure": "a calculated one from the Alexandria database"}, "values": {"filled_shells": {"La 5d": {"electrons_per_atom": 2.2, "centre_eV": -1.77, "lower_mark_eV": -5.4, "upper_mark_eV": -0.3}, "La 4f": {"electrons_per_atom": 0.1, "centre_eV": -1.06, "lower_mark_eV": -3.3, "upper_mark_eV": -0.2}, "Y 4d": {"electrons_per_atom": 2.1, "centre_eV": -2.02, "lower_mark_eV": -5.5, "upper_mark_eV": -0.3}, "In 5s": {"electrons_per_atom": 1.2, "centre_eV": -5.55, "lower_mark_eV": -6.7, "upper_mark_eV": -3.4}, "In 5p": {"electrons_per_atom": 2.0, "centre_eV": -1.74, "lower_mark_eV": -4.3, "upper_mark_eV": -0.6}}, "states_at_the_fermi_level_per_eV_per_atom": 0.47, "mean_states_per_eV_per_atom_in_ranges_from_the_fermi_level": {"−1.5 to 0 eV": 0.69, "−0.3 to 0 eV": 0.54, "0 to 0.3 eV": 0.44, "0 to 1.5 eV": 1.14}, "shares_at_the_fermi_level_percent": {"La 5d": 42, "In 5p": 23, "Y 4d": 19, "La 4f": 6, "In 5s": 5, "the rest": 4}, "states_at_the_fermi_level_per_eV_per_atom_of_its_element": {"La 5d": 0.59, "La 4f": 0.082, "Y 4d": 0.53, "In 5s": 0.049, "In 5p": 0.22}}, "ground_state": {"method": "r²SCAN", "program": "our DFT code", "energy_above_hull_meV_per_atom": 18, "magnetic_order": "none"}, "notes_on_the_results": {"notes": ["Within 1.5 eV of the Fermi level the density of states, per eV and atom and averaged over about 0.1 eV, is highest (2.00) at +0.80 eV. Within 1.5 eV of the Fermi level it is lowest (0.39) at +0.25 eV."]}, "run_times": {"this_property": ["Our DFT code, r²SCAN single point with density of states (6 atoms, 243 k-points, 1,734-point k-mesh for the density of states): 38 s on 4 vCPUs (AMD EPYC)."]}}